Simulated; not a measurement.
{"formula": "LaOs4B4", "space_group": "P4_2/n", "property": "optical response and colour of a metal", "method": {"name": "r²SCAN", "program": "dft", "known_error": "In our tests on 21 metals, its reflectance near 633 nm missed the measured one by 4 percentage points in the median, but by 19 to 28 in copper, TiN and AuAl₂, and in an earlier test by 38 in VN."}, "notes": ["The spectrum is that of independent particles, without local fields or spin–orbit coupling. The free electrons' damping isn't calculated, but taken as 0.1 eV. The transitions between bands are smeared by 0.1 eV, and their lifetimes, which would smooth peaks and dips, are left out.", "A reflectance is a flat surface's at normal incidence, and the colour is that of its mirror reflection in daylight. They and ε are means over polarisations. The film is free-standing and has that mean ε, and the sunlight is AM1.5G. The sphere is far smaller than the wavelength, and a value for a range is a mean over photon energy. The dip is the lowest clear local minimum from 390 to 750 nm, and its place is only rough.", "r²SCAN misplaces the f levels of La, so the transitions from or to them are unreliable.", "The lowest plasmon is taken as the first energy at which ε₁ rises through zero with an ε₂ under 2, or under 5 if that zero is sharp. The strongest peak of energy loss can lie far higher. Over 8 eV ε₁ often grazes zero, so the plasmon can be many eV wide, and another zero could have counted. Its energy hasn't been tested against measurement."], "values": {"unscreened_plasma_energy_of_free_electrons_eV": 2.11, "least_unscreened_plasma_energy_over_polarisations_eV": 1.96, "polarisation_of_plasmon_and_onset": "along c", "lowest_plasmon_eV": 17.68, "interband_onset_eV": null, "reflectance_percent": {"450 nm": 47, "550 nm": 49, "633 nm": 48, "650 nm": 48}, "permittivity_at_633_nm": {"ε1": 17, "ε2": 17}, "dip_in_reflectance": {"wavelength_nm": 740, "reflectance_percent": 46}, "interband_ε2": {"0.5 eV": 14, "0.75 eV": 15, "1 eV": 15, "1.25 eV": 21, "1.5 eV": 21, "2 eV": 18, "3 eV": 20, "5 eV": 12}, "colour_CIELAB": {"L*": 75, "a*": -1, "b*": 1, "C*": 2}, "sunlight_absorbed_by_an_opaque_piece_percent": 52, "daylight_through_a_10_nm_film_percent": 21, "width_of_hyperbolic_range_eV": 0.0, "absorption_of_a_small_sphere_in_water_um2_per_um3": {"400 to 700 nm": 8.1, "700 to 1350 nm": 3.3}, "mean_interband_ε2_from_800_to_2500_nm": 17}, "structure": {"origin_choice": 2, "cell": {"a": 7.642, "c": 3.983}, "sites": [["La", "2a", 0.25, 0.25, 0.25], ["Os", "8g", 0.105, 0.6443, 0.1411], ["B", "8g", 0.031, 0.9143, 0.1416]], "relaxed_in": "r²SCAN", "starting_structure": "a calculated one from the Materials Project"}, "ground_state": {"method": "r²SCAN", "program": "dft", "energy_above_hull_meV_per_atom": 0, "magnetic_order": "none"}, "notes_on_the_results": {"notes": ["The free electrons' plasma energy is 2.11 eV (2.0 across c and 2.4 along c). The plasmon is given for light polarised along c, where the crystal conducts best. That polarisation's ε₁ first rises through zero at 0.47 eV, but with an ε₂ of 22 that is too damped to count as a plasmon. The lowest zero that is sharp, or has little loss, is the plasmon at 17.68 eV.", "Up to 8 eV, the mean ε₂ of the transitions between bands has local peaks of 22 at 1.4 eV and 21 at 3.6 eV. For light polarised along c, the ε₂ of the transitions between bands is already over 1 at 0.3 eV, the lowest energy that is looked at, so no onset is given. A clear window, in which it stays under 1 just above the plasmon, is looked for only where the plasmon lies under 5 eV.", "The absorption of a small sphere of it in water has no strong, clear peak between 0.5 and 5 eV, but rises to 44 μm² per μm³ by 5 eV. The sphere's plasmon needs ε₁ near −3.5 and a small ε₂.", "From 7.47 eV to 7.84 eV, ε₁ is negative for one polarisation and positive for another, and that is the widest of several such stretches. But to count as hyperbolic it has to be larger in size than ε₂ in both, and no such range is 0.05 eV wide. Within that stretch it comes nearest at 7.76 eV, where ε is −0.81 + 7.2i across c and 0.24 + 7.2i along c."]}, "run_times": {"this_property": ["r²SCAN single point with independent-particle optics (18 atoms, 252 k-points, 138 empty bands): 59 min on 16 vCPUs (AMD EPYC)."]}}